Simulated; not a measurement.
{"title": "A matched pair for the selective deposition of HfO₂: HfCl₄, with PhNMe₂ as the inhibitor, on Ru(0001) and on HfO₂", "precursor": "HfCl₄ [hafnium tetrachloride]", "inhibitor": "PhNMe₂ [N,N-dimethylaniline]", "co-reactant": "H₂O [water]", "series": ["Selective deposition: HfCl₄ [hafnium tetrachloride], after each inhibitor, on two surfaces. The first is bare Ru(0001), and the second is amorphous HfO₂ with 6.7 OH per nm²"], "method": "Plane-wave PAW DFT, on periodic slabs. Learned potentials quenched any glass and proposed the poses and paths, and r²SCAN+rVV10 refined the lowest, so it gives the structures, bond lengths and charges. The other functionals' energies are single points on those structures, with hybrids only where the slab has a gap. A lower pose or path may exist, and only a few sorts of first reaction were searched. On a layer those were up to three sorts at what is left of the surface, and one attack on the inhibitor.", "known_errors": "Such calculations failed our test of whether they predict a measured selectivity. A kinetic rule, which we fixed beforehand, turned their energies into a call of growth on one surface, on the other, or with no selectivity. It was right for 22 of 50 published cases (44%), where always saying “no selectivity” is right for 25. Of the 25 selective cases it got 6 and had 3 backwards, and it called 9 of the other 25 selective. Where all the functionals agreed it was right for 19 of 38. On 24 further cases it got 11, as does that same guess. This tests the slabs, the energies and that rule together, and says nothing of any one energy's accuracy. The simpler comparisons of rates that are given here weren't tested themselves, and neither they nor the methods' agreement should be read as a forecast of whether or where a film grows. Each surface is one small, ideal patch, which is taken to stay as it is. A rate is that of the most reactive site that was found, however scarce, so a face with few such sites can seem as reactive as one with many. Steps, grain boundaries, dirt, later reactions, the precursor's decomposition in the gas and the growth of nuclei are left out, so a ratio of first steps' rates isn't a film's selectivity. This method's transition states missed our check against measurements: r²SCAN+rVV10 put 18 of 19, mostly of small molecules on silicon and metals, lower against the gas than experiments do, and was off by 0.38 eV on average (76% of their mean size, or 3.7 decades in a rate at 250 °C), and rev-vdW-DF2 by 0.30 eV (59%). A second check judged r²SCAN+rVV10's mean errors by pass marks that we fixed beforehand. Its measurements are mostly of small molecules, and its desorptions mostly of weakly bound ones, near 200 K. The 55 free-energy barriers to desorption from metals were 22% off, mostly too high, which passes, but is no better than guessing one value for all (rev-vdW-DF2 was 30% off, mostly too low, and misses). Without Au and Ag r²SCAN+rVV10's error is 32%, which would miss. The 31 on bare oxides and graphite were 18% off, which passes (rev-vdW-DF2 was 29% off, and misses). The 20 prefactors of desorption were 1.5 decades off, mostly too high, which only just passes, but is no better than guessing one value for all. The 16 free-energy barriers to a first reaction on metals were 26% off, mostly too low, which misses (rev-vdW-DF2 was 26% off, mostly too low, and misses). The 14 free-energy barriers to a layer's decomposition on metals were 51% off, mostly too high, which misses, and is no better than guessing one value for all (rev-vdW-DF2 was 50% off, and misses). The worst was four times too high, in a perfect layer that left its fragments no free site, and 3 more layers gave no value. The 10 chances that a precursor reacts at a collision were 4.2 decades off, too high in 8, which misses, and is no better than guessing one value for all (rev-vdW-DF2 was 4.0 decades off, too high in 8, and misses). About half of those references are our estimates from the dose that saturates a face, whereas the calculation is for its best site. The 12 chances that H₂ or CH₄ reacts at a collision with a metal were 1.6 decades off, too high in 12, which passes (rev-vdW-DF2 was 1.0 decades off, too high in 10, and passes). The 43 full layers' densities were 27% off, which misses. On metals the outcome was right for 42 of 43 molecules that react on heating, and 18 of 27 that leave whole, which misses. Another 5 of its slowest cases hadn't ended. No rate was checked for a precursor of Mo, Ru or Hf, on a native oxide, or for any precursor on a layer.", "definitions": "Energies are electronic ones, in eV, with no zero-point term. A binding energy, a top and a reaction energy count from the surface and the molecule apart, and are negative where they lie lower. A reaction's top is its highest saddle, or what stands in for one, and its products may lie higher still. Its barrier is that top above the whole molecule's bound state, as it's given. No barrier was searched between that state and the gas or a path's start, so the desorption barrier is taken as the binding's size. A reaction's values are those of the site where its path was followed, and its product may lie lower at another. A table of the fastest reaction's rates takes each method's own fastest at each temperature. But on a layer each reaction's way in from the gas was followed too, and gives the top where it's the harder step. A layer's loss counts from the intact layer, with any co-reactant apart. It's that of one of the better-held molecules, so a weaker one may go sooner, and the last ones later. A method that has no value for it is given r²SCAN+rVV10's in the fates. Those and the uptakes are a freshly dosed layer's, before any co-reactant. A star marks what is bound to the surface, and ·H a molecule or ligand that has taken up a hydrogen.", "rates": {"about": "Rates are by transition-state theory, from each named method's energies on r²SCAN+rVV10's structures, with a value for each temperature. The spread is the range of the methods' logarithms. rev-vdW-DF2 and optB88-vdW are close kin, so their agreement shows little. Gases are ideal, with their translation, rigid rotation, symmetry number and spin. Calculated vibrations are r²SCAN+rVV10's harmonic ones, of the whole molecule and of the surface's light atoms that it engages. A small imaginary one counts as real, and any under 50 cm⁻¹ is raised to that. Vibrations from the clean face are r²SCAN+rVV10's harmonic ones for the same sort of state without the inhibitor, so they leave out any entropy that crowding takes. Estimated vibrations come from a rule of ours, which turns a gas's rigid motions into soft vibrations and is fitted to calculated ones, so their prefactors are only typical ones. On 919 calculated states, most of them outside that fit, it misses the free energy's thermal part by 12% on average (about 13-fold in a rate at 280 °C), and by far more with bulky ligands, so it's shifted to match a like calculated state where there is one. Every site is taken to cover 0.2 nm², to match the calculated one, to ignore its neighbours and to trap each molecule that strikes it while it's empty. Desorption follows from that by detailed balance. “At once” marks a constant over kT/h, about 10¹³ s⁻¹, where this theory fails and no spread is given. A reaction's rate is how fast an unreacted site is converted for good, if that were its only reaction. A product can fall back until its by-product leaves, or until a further step uses it up, which is assumed to take a second. Only the time that a site spends unreacted is counted, so a rate can exceed that step's. A layer's group that leaves as a molecule counts as lost only once it's in the gas. An H atom that splits off an arriving molecule on a metal is assumed not to return. The rate includes the wait for a molecule, so it can't exceed the collisions, and methods that all reach that limit may still differ on the barrier. Tunnelling, other conformers and a weakly bound molecule's free gliding are left out, so the spread isn't the whole error. These are single steps on an ideal face, and not rates of growth.", "celsius": [150, 250, 350], "pressures_Pa": {"precursor": 10, "inhibitor": 100, "co-reactant": 100}}, "surfaces": {"Ru(0001)": {"is": "bare Ru(0001)", "work_function_eV": {"r²SCAN+rVV10": 5.15}}, "HfO₂": {"is": "amorphous HfO₂ with 6.7 OH per nm²", "note": "This is one patch of 1.2 nm² of one glass, whose sites differ from each other and from other patches'.", "slab's_band_edges_from_the_vacuum_eV": {"r²SCAN+rVV10": {"highest_filled": -5.69, "lowest_empty": -1.4}, "HSE06-D3(BJ)": {"highest_filled": -6.39, "lowest_empty": -1.07}}}}, "precursor_on_the_clean_surfaces": {"Ru(0001)": {"cell": "1.01 nm², 64 atoms before the gas, 3×3 k-points and 510 eV", "whole_molecule": {"held_by": "4 bonds between its Hf and the face's Ru and 3 bonds between its Cl and the face's Ru", "shortest_distances_Å": {"its Hf to the face's Ru": 2.54, "its Cl to the face's Ru": 2.45}, "its_most_stretched_bond": "Hf–Cl, by 10%", "bader_charge_of_the_bound_molecule_e": -0.32, "binding_energy_eV": {"r²SCAN+rVV10": -2.91, "rev-vdW-DF2": -2.4, "optB88-vdW": -2.38, "spread": "0.53 eV (18%)"}, "vibrations": "calculated", "desorption": {"log10_prefactor_per_second_at_250_C": 17.1, "log10_rate_constant_per_second": {"r²SCAN+rVV10": [-16.3, -9.9, -5.6], "rev-vdW-DF2": [-10.2, -5.0, -1.4], "optB88-vdW": [-9.9, -4.7, -1.2], "spread": [6.4, 5.2, 4.4]}}}, "fastest_reaction_by_r²SCAN+rVV10_at_250_C": {"equation": "HfCl₄ → HfCl₃* + Cl*", "doubts": ["Some of these results are doubtful; see the notes after them."], "sort": "scission of its Hf–Cl bond", "lengths_at_its_top_Å": {"Hf–Cl, parting": 4.21}, "bader_charge_of_the_gas's_atoms_at_its_end_e": -0.28, "reaction_energy_eV": {"r²SCAN+rVV10": -2.92, "rev-vdW-DF2": -2.41, "optB88-vdW": -2.32, "spread": "0.60 eV (21%)"}, "vibrations": "calculated", "log10_prefactor_per_second_at_250_C": 12.7, "notes_on_the_results": {"doubts": ["By r²SCAN+rVV10 at 250 °C its product mostly falls back, so its rate rests on the assumed further step, and would be higher if that is quicker, as when its parts move apart on the metal or one of them desorbs.", "Its saddle is very loose, or another motion's."]}}}, "HfO₂": {"cell": "1.19 nm², 105 atoms before the gas, 1×1 k-points and 540 eV", "whole_molecule": {"held_by": "2 bonds between its Hf and the face's O, 1 bond between its Cl and the face's Hf and 2 hydrogen bonds between its Cl and the face's H", "shortest_distances_Å": {"its Hf to the face's O": 2.13, "its Cl to the face's Hf": 2.75, "its Cl to the face's H": 2.24}, "its_most_stretched_bond": "Hf–Cl, by 9%", "bader_charge_of_the_bound_molecule_e": -0.12, "binding_energy_eV": {"r²SCAN+rVV10": -2.85, "rev-vdW-DF2": -2.36, "optB88-vdW": -2.59, "HSE06-D3(BJ)": -3.03, "ωB97M-V": -3.01, "spread": "0.67 eV (24%)"}, "vibrations": "calculated", "desorption": {"log10_prefactor_per_second_at_250_C": 17.6, "log10_rate_constant_per_second": {"r²SCAN+rVV10": [-15.0, -8.7, -4.5], "rev-vdW-DF2": [-9.2, -4.1, -0.6], "optB88-vdW": [-11.9, -6.3, -2.5], "HSE06-D3(BJ)": [-17.2, -10.5, -6.0], "ωB97M-V": [-16.9, -10.3, -5.9], "spread": [8.0, 6.4, 5.4]}}}, "fastest_reaction_by_r²SCAN+rVV10_at_250_C": {"equation": "O–H* + HfCl₄ → O–HfCl₃* + HCl", "sort": "exchange of its Cl with the face's O–H", "lengths_at_its_top_Å": {"O–H, parting": 1.39, "H–Cl, forming": 1.43, "Hf–O, forming": 1.88}, "reaction_energy_with_the_by_product_in_the_gas_eV": {"r²SCAN+rVV10": -1.53, "rev-vdW-DF2": -1.23, "optB88-vdW": -1.38, "HSE06-D3(BJ)": -1.68, "ωB97M-V": -1.65, "spread": "0.45 eV (29%)"}, "desorption_barrier_of_the_by_product_eV": {"r²SCAN+rVV10": 0.39, "rev-vdW-DF2": 0.37, "optB88-vdW": 0.41, "HSE06-D3(BJ)": 0.42, "ωB97M-V": 0.34, "spread": "0.08 eV (21%)"}, "vibrations": "calculated", "log10_prefactor_per_second_at_250_C": 12.5}, "other_reactions": [{"equation": "HfCl₄ → HfCl₃* + Cl*", "r²SCAN+rVV10": {"reaction_energy_eV": -2.65}, "notes_on_the_results": {"doubts": ["At 250 °C its product mostly falls back."]}}]}}, "inhibitor_on_the_clean_surfaces": {"Ru(0001)": {"cell": "1.01 nm², 64 atoms before the gas, 3×3 k-points and 510 eV", "whole_molecule": {"held_by": "3 bonds between its C and the face's Ru and 1 bond between its N and the face's Ru", "shortest_distances_Å": {"its C to the face's Ru": 2.15, "its N to the face's Ru": 2.27}, "its_most_stretched_bond": "C–C, by 4%", "bader_charge_of_the_bound_molecule_e": -0.35, "binding_energy_eV": {"r²SCAN+rVV10": -3.63, "rev-vdW-DF2": -3.11, "optB88-vdW": -2.86, "spread": "0.77 eV (21%)"}, "vibrations": "calculated", "desorption": {"log10_prefactor_per_second_at_250_C": 20.0, "log10_rate_constant_per_second": {"r²SCAN+rVV10": [-23.2, -14.9, -9.3], "rev-vdW-DF2": [-17.1, -9.9, -5.2], "optB88-vdW": [-14.1, -7.5, -3.1], "spread": [9.1, 7.4, 6.2]}}}, "fastest_reaction_by_r²SCAN+rVV10_at_250_C": {"equation": "PhNMe₂ → C₈H₁₀N* + H*, by C–H scission", "doubts": ["Some of these results are doubtful; see the notes after them."], "sort": "scission of one of its C–H bonds", "lengths_at_its_top_Å": {"C–H, parting": 1.44}, "bader_charge_of_the_gas's_atoms_at_its_end_e": -0.87, "reaction_energy_eV": {"r²SCAN+rVV10": -3.85, "rev-vdW-DF2": -3.3, "optB88-vdW": -2.95, "spread": "0.90 eV (23%)"}, "vibrations": "calculated", "log10_prefactor_per_second_at_250_C": 12.9, "notes_on_the_results": {"doubts": ["By r²SCAN+rVV10 at 250 °C its H could return within a second, so its rate holds only if that H is carried off."]}}}, "HfO₂": {"cell": "1.19 nm², 105 atoms before the gas, 1×1 k-points and 540 eV", "whole_molecule": {"held_by": "1 bond between its N and the face's Hf", "shortest_distances_Å": {"its N to the face's Hf": 2.76}, "its_most_stretched_bond": "N–C, by 3%", "bader_charge_of_the_bound_molecule_e": 0.04, "binding_energy_eV": {"r²SCAN+rVV10": -1.23, "rev-vdW-DF2": -0.96, "optB88-vdW": -1.25, "HSE06-D3(BJ)": -1.33, "ωB97M-V": -1.39, "spread": "0.43 eV (35%)"}, "vibrations": "calculated", "desorption": {"log10_prefactor_per_second_at_250_C": 18.7, "log10_rate_constant_per_second": {"r²SCAN+rVV10": [5.5, 8.0, 9.7], "rev-vdW-DF2": [8.7, 10.6, 11.9], "optB88-vdW": [5.3, 7.8, 9.6], "HSE06-D3(BJ)": [4.3, 7.0, 8.9], "ωB97M-V": [3.6, 6.5, 8.5], "spread": [5.1, 4.1, 3.4]}}}, "reactions": "None was found, of the sorts that are searched."}}, "inhibitor_layers": {"Ru(0001)": {"form": "a layer of C₈H₁₀N from PhNMe₂, held by C–Ru and N–Ru bonds (PhNMe₂ → C₈H₁₀N* + ½ H₂)", "molecules_in_the_cell": 3, "molecules_per_nm2": 1.9, "height_Å": 4.2, "bonds_to_the_face": {"N–Ru": {"for_each_molecule": 1.0, "mean_Å": 2.25}, "C–Ru": {"for_each_molecule": 7.0, "mean_Å": 2.24}}, "share_of_the_face_hidden_from_above": 0.9, "widest_opening_from_above_Å": 1.9, "widest_opening_with_one_missing_Å": 6.9, "energy_of_adding_the_first_eV": {"r²SCAN+rVV10": -3.36, "rev-vdW-DF2": -2.94, "optB88-vdW": -2.65, "spread": "0.71 eV (21%)"}, "loss_by_H₂O": {"equation": "C₈H₁₀N* + H₂O → PhNMe₂ + OH*", "doubts": ["Some of these results are doubtful; see the notes after them."], "note": "In r²SCAN+rVV10 its top is crossed far faster than this, and the rate is set by the escape of what leaves.", "reaction_energy_with_the_by_product_adsorbed_eV": {"r²SCAN+rVV10": -0.67, "rev-vdW-DF2": -0.48, "optB88-vdW": -0.59, "spread": "0.19 eV (28%)"}, "reaction_energy_with_the_by_product_in_the_gas_eV": {"r²SCAN+rVV10": 1.49, "rev-vdW-DF2": 1.25, "optB88-vdW": 1.01, "spread": "0.48 eV (32%)"}, "vibrations": "calculated", "log10_rate_per_molecule_per_second": {"r²SCAN+rVV10": [-9.2, -5.6, -3.3], "rev-vdW-DF2": [-6.6, -4.8, -3.8], "optB88-vdW": [-6.0, -4.6, -3.7], "spread": [3.2, 1.0, 0.5]}, "notes_on_the_results": {"doubts": ["A stretch of its way has no located saddle, and a higher one may lie there.", "The layer is crowded, in that its weakest molecule gains 1.3 eV less than a lone one in r²SCAN+rVV10. Any one molecule's loss can relieve that, so a fast loss may only thin the layer."]}}}, "HfO₂": {"no_layer": "No layer was built, since by r²SCAN+rVV10 the whole molecule leaves within a second even at 100 °C, and no reaction that was found would leave a lasting product within an hour at 1 kPa and up to 400 °C."}}, "precursor_on_a_full_layer": {"Ru(0001)": {"cell": "1.57 nm², with 157 atoms in the slab and its layer, 2×2 k-points and a cutoff of 510 eV", "not_searched": ["The products of an attack at the N that anchors the inhibitor, with a ligand going to the face's Ru didn't keep their bonds as DFT relaxed them."], "whole_molecule": {"held_by": "no bond or hydrogen bond, going by distances", "shortest_distances_Å": {"its Hf to an inhibitor's C": 2.93}, "height_of_its_Hf_above_the_undisturbed_layer's_highest_heavy_atom_Å": 1.8, "bader_charge_of_the_bound_molecule_e": -0.09, "binding_energy_eV": {"r²SCAN+rVV10": -0.7, "rev-vdW-DF2": -0.51, "optB88-vdW": -0.69, "spread": "0.19 eV (27%)"}, "vibrations": "estimated", "desorption": {"log10_prefactor_per_second_at_250_C": 16.5, "log10_rate_constant_per_second": {"r²SCAN+rVV10": [9.5, 10.9, 11.7], "rev-vdW-DF2": [11.7, 12.6, "at once"], "optB88-vdW": [9.6, 10.9, 11.8], "spread": [2.2, 1.7, null]}}}}}, "precursor_on_a_layer_with_one_molecule_missing": {"Ru(0001)": {"cell": "1.57 nm², with 138 atoms in the slab and its layer, 2×2 k-points and a cutoff of 510 eV", "not_searched": ["No further reaction was searched, since in the learned potential the precursor reacts freely with the face itself."], "whole_molecule": {"held_by": "bonding of its Hf to the face's Ru and bonding of its Cl to the face's Ru", "shortest_distances_Å": {"its Hf to the face's Ru": 2.5, "its Cl to the face's Ru": 2.49}, "height_of_its_Hf_above_the_undisturbed_layer's_highest_heavy_atom_Å": -1.0, "bader_charge_of_the_bound_molecule_e": -0.57, "binding_energy_eV": {"r²SCAN+rVV10": -3.31, "rev-vdW-DF2": -2.79, "optB88-vdW": -2.83, "spread": "0.52 eV (16%)"}, "vibrations": "estimated", "desorption": {"log10_prefactor_per_second_at_250_C": 17.6, "log10_rate_constant_per_second": {"r²SCAN+rVV10": [-21.1, -13.7, -8.7], "rev-vdW-DF2": [-14.9, -8.7, -4.5], "optB88-vdW": [-15.4, -9.1, -4.8], "spread": [6.2, 5.0, 4.2]}}}}}, "comparison": {"about": "These are calculated steps on ideal slabs, and no forecast of whether or where a film grows, even where the methods agree. A rule that we built on such steps called 22 of 50 published cases of selective deposition rightly (44%), where always saying “no selectivity” gets 25. What follows comes from the same states as the rates above. The precursor's uptake is how often an empty site gains it for at least a second. Where the bound molecule stays that long, every collision is assumed to count, less any that a calculated saddle before that state turns back. Otherwise it's the collisions times the chance of its likeliest reaction that leaves its central atom there. It has a range where a product can fall back or carry that atom off, or where the whole molecule, if it ignored its neighbours, would fill most sites but leaves within a second, as the further step that uses that state up takes a second or no time. Where r²SCAN+rVV10 has a by-product leave within that second, its calculated exit is the further step, and gives no range. By our own criterion the inhibitor stays where a lone molecule takes the layer's form within 100 s at 100 Pa, and then can't return to the gas within a second. A form that loses an H to a metal, or an acidic one to a bare metallic nitride's N or a metal's adsorbed O (whose hop to the metal is assumed), stays instead unless it's over 0.2 eV uphill in free energy, with that H adsorbed or gone as H₂ at 0.1 Pa, and always where we lack the H's energy. The layer is then taken to be complete, unless heat removes one of its molecules, or takes one over the top of a scission on a metal (other than a β hydrogen's), within a second, which may only thin it, and the precursor then has no rate. Nor has it where a form that wouldn't last crosses such a top, or loses one of two fragments other than H, sooner than it returns to the gas. Otherwise, where no form stays the surface is taken to be clean, though a few molecules may still break there, and where only another form does, whose layer wasn't calculated, the precursor has no rate. A layer is full by our own cut-off on what a further molecule gains, and a missing molecule's site is as it was before the inhibitor came. Further bonds, cross-links and reactions of a molecule's leftover ligands are left out, and only a few sorts of loss were searched. A form that has given off a by-product is assumed not to return, though on a hydroxylated oxide it might, by taking a neighbouring OH's proton.", "the_inhibitor's_fate": {"Ru(0001)": {"note": "These leave out its decomposition, which has no calculated rate.", "r²SCAN+rVV10": ["stays unless it decomposes", "stays unless it decomposes", "stays unless it decomposes"], "rev-vdW-DF2": ["stays unless it decomposes", "stays unless it decomposes", "stays unless it decomposes"], "optB88-vdW": ["stays unless it decomposes", "stays unless it decomposes", "stays unless it decomposes"]}, "HfO₂": {"r²SCAN+rVV10": ["doesn't stay", "doesn't stay", "doesn't stay"], "rev-vdW-DF2": ["doesn't stay", "doesn't stay", "doesn't stay"], "optB88-vdW": ["doesn't stay", "doesn't stay", "doesn't stay"], "HSE06-D3(BJ)": ["doesn't stay", "doesn't stay", "doesn't stay"], "ωB97M-V": ["doesn't stay", "doesn't stay", "doesn't stay"]}}, "log10_of_the_precursor's_uptake_on_Ru(0001)_over_that_on_HfO₂": {"without the inhibitor": {"r²SCAN+rVV10": [0.0, 0.0, 0.0], "rev-vdW-DF2": [0.0, 0.0, 0.0], "optB88-vdW": [0.0, 0.0, 0.0], "spread": [0.0, 0.0, 0.0]}}, "at_250_C": {"the inhibitor": "By r²SCAN+rVV10, on Ru(0001) the inhibitor stays unless it decomposes, and on HfO₂ it doesn't stay. On Ru(0001) no rate is given for the layer's loss by heat.", "without the inhibitor": "By r²SCAN+rVV10, on Ru(0001) the precursor binds by 2.9 eV and stays, and is assumed to be taken up at every collision, which is an upper limit, as any barrier on its way in is left out. On HfO₂ the precursor binds by 2.8 eV and stays, and is assumed to be taken up at every collision, which is an upper limit, as any barrier on its way in is left out. Its calculated uptake is within tenfold on the two by all 3 methods. It's over 1 s⁻¹ on both by all 3 methods."}}}